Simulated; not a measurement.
{"formula": "Sc3Pd2Au2", "space_group": "C2/m", "property": "orbital make-up of the electronic states", "method": {"name": "r²SCAN, with Löwdin's projections of the states", "program": "our DFT code", "known_error": "In our tests on 61 crystals, our DFT code and VASP agreed within 0.05 eV on a centre and 1 point on a share nine times in ten, but another choice of orbitals often changes a share by 10 to 60% of itself, and typically moves a centre by 0.1 eV, or by 0.3 for an early metal's d and 0.7 for a metal's p."}, "notes": ["Our DFT code projects the states on free atoms' orbitals, made orthogonal by Löwdin's method, and our own script averages over energy, so counts and shares are approximate.", "A shell's centre is the mean energy of the middle 80% of its filled states, over all its element's atoms, and its marks are the means around their 10% and 90% points. Its count includes its share of the bonds, so a formally empty shell has one too.", "Energies are from the Fermi level, and states are counted down to −12 eV, or −17 for Sc 3d. A shell may have gaps between its marks, so its centre is a mean and needn't be a level. Weight in a distant band can pull a mark far out, and the centre too.", "Densities of states are of both spins, and are converged to about 5%, except beside narrow peaks and in dips. Those at the Fermi level are averaged over about 0.1 eV, so beside a steep edge they take in its tail.", "The rest of the states lies in shells that aren't named, such as most elements' outer s, or in no orbital, as between the atoms. Most metals' empty p shells aren't projected on, so their neighbours' counts and shares take in part of that weight.", "The d shell of Sc is wide enough to take in part of the neighbours' states, so its weight in the filled states and at the Fermi level can be too high.", "These states are calculated without spin–orbit coupling, which would split Au 5d."], "values": {"filled_shells": {"Sc 3d": {"electrons_per_atom": 1.8, "centre_eV": -2.35, "lower_mark_eV": -5.6, "upper_mark_eV": -0.2}, "Pd 4d": {"electrons_per_atom": 9.3, "centre_eV": -3.14, "lower_mark_eV": -4.6, "upper_mark_eV": -2.0}, "Au 5d": {"electrons_per_atom": 9.6, "centre_eV": -5.28, "lower_mark_eV": -6.0, "upper_mark_eV": -3.8}}, "states_at_the_fermi_level_per_eV_per_atom": 0.66, "mean_states_per_eV_per_atom_in_ranges_from_the_fermi_level": {"−1.5 to 0 eV": 0.46, "−0.3 to 0 eV": 0.58, "0 to 0.3 eV": 0.5, "0 to 1.5 eV": 0.89}, "shares_at_the_fermi_level_percent": {"Sc 3d": 61, "Pd 4d": 7, "Au 5d": 4, "the rest": 28}, "states_at_the_fermi_level_per_eV_per_atom_of_its_element": {"Sc 3d": 0.94, "Pd 4d": 0.15, "Au 5d": 0.096}}, "structure": {"cell": {"a": 9.024, "b": 4.275, "c": 6.694, "beta": 101.57}, "sites": [["Sc", "2a", 0, 0, 0], ["Sc", "4i", 0.3941, 0, 0.2996], ["Pd", "4i", 0.1316, 0, 0.4264], ["Au", "4i", 0.3081, 0, 0.864]], "relaxed_in": "r²SCAN", "starting_structure": "a calculated one from the Alexandria database"}, "ground_state": {"method": "r²SCAN", "program": "our DFT code", "energy_above_hull_meV_per_atom": 93, "magnetic_order": "none"}, "notes_on_the_results": {"notes": ["Within 1.5 eV of the Fermi level the density of states, per eV and atom and averaged over about 0.1 eV, is highest (1.30) at +0.90 eV. Within 1.5 eV of the Fermi level it is lowest (0.31) at the lower end of that range."]}, "run_times": {"this_property": ["Our DFT code, r²SCAN single point with density of states (7 atoms, 486 k-points, 2,890-point k-mesh for the density of states): 65 s on 16 vCPUs (Intel Xeon)."]}}